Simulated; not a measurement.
{"material": "amorphous HfO₂", "defect": "Te in place of Hf", "method": "These results are calculated by density functional theory, in the hybrid HSE06 unless a key names another functional. The film is modelled by 6 periodic cells, with no surface, which were chosen from 12 for a low energy and a wide gap. First the learned potential PET-MAD-S 1.6 quenched them from the melt at about 70 K/ps, with springs to keep hot anions from pairing. r²SCAN then aged each by keeping whichever of over 100 local disturbances lowered it, and r²SCAN+rVV10 relaxed it to zero stress. Plain r²SCAN then relaxed its atoms once more. Each site is a random Hf atom of a cell. The film only relaxes about the defect, and isn't melted or annealed with it, so an impurity that was there during growth may be bonded otherwise. Our plane-wave PAW DFT code relaxed each charge at fixed volume and spin, first in r²SCAN (500 eV) from distorted starts and from the neighbouring charges' structures, and then in HSE06 (450 eV) from the best of those, at Γ. Spin–orbit coupling and zero-point motion are left out. Charged cells have Kumagai and Oba's correction, and vertical levels that of Gake et al., both in our own code, with the film's dielectric constants from perturbation theory in r²SCAN, at Γ in one to three of its cells.", "known_error": "In our tests, mostly on vacancies, H and main-group guests in oxides and nitrides, a site's thermodynamic level in HSE06 moved by 0.05 eV in VASP at the same structures (root mean square), by 0.2 in a cell four times as large, and by 0.2 with 60% more starts, which moved a mean of six sites by 0.1. Most hardly moved, and a few by 1 eV or more. Those starts moved HSE06's vertical levels by 0.4 eV, and formation energies in both HSE06 and r²SCAN by 0.2, apart from two sites in Si₃N₄. Where we compared them, HSE06's gaps of such cells lay from about 1.5 eV under measured ones (SiO₂ and AlN) to about 1 over (Nb₂O₅), so whether a level near an edge is in a real film's gap isn't settled.", "check_against_measurements": "In HSE06, eleven vertical levels in amorphous oxides were 0.9 eV from measured absorption, photoemission and detrapping energies (root mean square), which misses our bar of 0.6, though an absorption also has the attraction that these leave out. The error in a change was 1.2 eV, against 2.1 for predicting none. HSE06's thermodynamic levels in two silicate glasses failed against redox potentials in melts: under 80% of pairs were in order, and changes were worse than predicting none. A melt compensates each charge and these cells don't, and the errors follow the defect's charge, by about 1 eV for each unit.", "definitions": "A level is the Fermi level at which two relaxed charges are equal in energy, whatever barrier lies between them. A vertical level keeps the atoms of its first charge, and has no attraction between electron and hole. Each method's edges are its own highest filled and lowest empty levels of the same cell with nothing added. They can be tail states, and they and the film's own traps can lie on the miscoordinated atoms that a fast quench leaves. U is the level at which a charge gains an electron less that at which it loses one. It is given only at sites where every carrier is on or beside the defect, and the spin on the Te changes in both steps with no bond between anions made or broken, so its mean needn't be the difference of the mean levels. A carrier counts as spread if under about half of it lies in a sphere of 15 atoms' volume. So small a cell can't hold a shallow, hydrogen-like state. A state with no unpaired electron is spin-restricted. Each method has its own state of each charge, which is the lowest that it found, except that one with a spread carrier has to be 0.7 eV lower to count, and one with a carrier trapped elsewhere 0.5 eV. Charges that weren't tried can be lower, as the film itself can trap further carriers. A bond is any contact within 0.45 Å of the covalent radii's sum that no third atom bridges at over 80°. Formation energies have the Fermi level at the method's own valence edge, and exchange atoms with trigonal Te and hcp Hf. They leave out what the glass itself gained, where undoing the defect shows a gain. If the Te held all the change, its formal valence would be the charge plus 4.", "charges_tried": ["+2", "+1", "0", "−1"], "sites": 6, "levels": [{"charges": "+2/+1", "above_valence_edge_in_hse06_ev": {"mean": 2.58, "standard_deviation": 0.32, "sites": 6}, "below_conduction_edge_in_hse06_ev": {"mean": 3.04, "standard_deviation": 0.22, "sites": 6}, "above_valence_edge_by_site_in_hse06_ev": [2.71, 1.99, 2.88, 2.45, 2.65, 2.79], "above_valence_edge_in_r2scan_ev": {"mean": 1.73, "standard_deviation": 0.29, "sites": 6}}, {"charges": "+1/0", "above_valence_edge_in_hse06_ev": {"mean": 1.82, "standard_deviation": 0.16, "sites": 6}, "below_conduction_edge_in_hse06_ev": {"mean": 3.79, "standard_deviation": 0.07, "sites": 6}, "above_valence_edge_by_site_in_hse06_ev": [1.86, 1.65, 2.09, 1.67, 1.9, 1.76], "above_valence_edge_in_r2scan_ev": {"mean": 1.11, "standard_deviation": 0.16, "sites": 6}}, {"charges": "0/−1", "above_valence_edge_in_hse06_ev": {"mean": 4.07, "standard_deviation": 0.5, "sites": 6}, "below_conduction_edge_in_hse06_ev": {"mean": 1.54, "standard_deviation": 0.48, "sites": 6}, "above_valence_edge_by_site_in_hse06_ev": [4.56, 3.69, 4.44, 4.53, 3.8, 3.42], "above_valence_edge_in_r2scan_ev": {"mean": 3.21, "standard_deviation": 0.49, "sites": 6}}, {"charges": "+2/0", "above_valence_edge_in_hse06_ev": {"mean": 2.2, "standard_deviation": 0.23, "sites": 6}, "below_conduction_edge_in_hse06_ev": {"mean": 3.42, "standard_deviation": 0.12, "sites": 6}, "above_valence_edge_by_site_in_hse06_ev": [2.28, 1.82, 2.48, 2.06, 2.28, 2.28], "above_valence_edge_in_r2scan_ev": {"mean": 1.42, "standard_deviation": 0.21, "sites": 6}}], "vertical_levels": [{"from_charge": "+2", "to_charge": "+1", "above_valence_edge_in_hse06_ev": {"mean": 4.19, "standard_deviation": 0.26, "sites": 6}, "below_conduction_edge_in_hse06_ev": {"mean": 1.43, "standard_deviation": 0.22, "sites": 6}, "above_valence_edge_by_site_in_hse06_ev": [4.44, 3.75, 4.37, 4.21, 4.0, 4.35]}, {"from_charge": "+1", "to_charge": "+2", "above_valence_edge_in_hse06_ev": {"mean": 0.98, "standard_deviation": 0.32, "sites": 6}, "below_conduction_edge_in_hse06_ev": {"mean": 4.64, "standard_deviation": 0.22, "sites": 6}, "above_valence_edge_by_site_in_hse06_ev": [1.09, 0.48, 1.23, 0.67, 1.26, 1.13]}, {"from_charge": "+1", "to_charge": "0", "above_valence_edge_in_hse06_ev": {"mean": 3.15, "standard_deviation": 0.12, "sites": 6}, "below_conduction_edge_in_hse06_ev": {"mean": 2.47, "standard_deviation": 0.06, "sites": 6}, "above_valence_edge_by_site_in_hse06_ev": [3.14, 2.98, 3.29, 3.04, 3.18, 3.25]}, {"from_charge": "0", "to_charge": "+1", "above_valence_edge_in_hse06_ev": {"mean": 0.49, "standard_deviation": 0.31, "sites": 6}, "below_conduction_edge_in_hse06_ev": {"mean": 5.13, "standard_deviation": 0.23, "sites": 6}, "above_valence_edge_by_site_in_hse06_ev": [0.22, 0.28, 0.99, 0.46, 0.73, 0.27]}, {"from_charge": "0", "to_charge": "−1", "above_valence_edge_in_hse06_ev": {"mean": 5.49, "standard_deviation": 0.13, "sites": 2}, "below_conduction_edge_in_hse06_ev": {"mean": 0.03, "standard_deviation": 0.0, "sites": 2}, "above_valence_edge_by_site_in_hse06_ev": [null, 5.4, null, null, null, 5.58], "notes_on_hse06": ["At 4 of the 6 sites there is no value, as a carrier lay away from the defect, the orbital nearest the gap wasn't the defect's, the changed state wasn't found on it, or a calculation failed. The mean leaves such sites out."]}, {"from_charge": "−1", "to_charge": "0", "above_valence_edge_in_hse06_ev": {"mean": 2.15, "standard_deviation": 0.63, "sites": 6}, "below_conduction_edge_in_hse06_ev": {"mean": 3.47, "standard_deviation": 0.59, "sites": 6}, "above_valence_edge_by_site_in_hse06_ev": [2.75, 1.82, 3.05, 2.11, 1.67, 1.48]}], "u_by_charge_in_hse06_ev": {"+1": {"mean": -0.76, "standard_deviation": 0.23, "sites": 6}, "0": {"mean": 2.25, "standard_deviation": 0.47, "sites": 6}}, "states_in_hse06": [{"charge": "+2", "sites_where_it_is_the_lowest_of_the_charges_tried_somewhere_in_the_gap": 6, "sites_by_unpaired_electrons": {"0": 6}, "bonds_of_the_added_Te": {"O": {"mean_number": 6.3, "mean_length_angstrom": 1.96}}, "formation_energy_in_r2scan_ev": {"mean": 6.08, "standard_deviation": 0.37, "sites": 6}}, {"charge": "+1", "sites_by_where_its_carriers_lie": {"on or beside the defect": 6}, "sites_where_it_is_the_lowest_of_the_charges_tried_somewhere_in_the_gap": 0, "sites_by_unpaired_electrons": {"1": 6}, "sites_by_element_with_most_spin": {"Te": 6}, "spin_on_the_added_Te_where_the_state_has_unpaired_electrons": {"mean": 0.26, "standard_deviation": 0.02, "sites": 6}, "bonds_of_the_added_Te": {"O": {"mean_number": 6.3, "mean_length_angstrom": 2.07}}, "formation_energy_in_r2scan_ev": {"mean": 7.81, "standard_deviation": 0.25, "sites": 6}}, {"charge": "0", "sites_by_where_its_carriers_lie": {"on or beside the defect": 6}, "sites_where_it_is_the_lowest_of_the_charges_tried_somewhere_in_the_gap": 6, "sites_by_unpaired_electrons": {"0": 6}, "bonds_of_the_added_Te": {"O": {"mean_number": 5.2, "mean_length_angstrom": 2.09}}, "formation_energy_in_r2scan_ev": {"mean": 8.93, "standard_deviation": 0.28, "sites": 6}}, {"charge": "−1", "sites_by_where_its_carriers_lie": {"on or beside the defect": 6}, "sites_where_it_is_the_lowest_of_the_charges_tried_somewhere_in_the_gap": 6, "sites_by_unpaired_electrons": {"1": 6}, "sites_by_element_with_most_spin": {"Te": 6}, "spin_on_the_added_Te_where_the_state_has_unpaired_electrons": {"mean": 0.52, "standard_deviation": 0.08, "sites": 6}, "bonds_of_the_added_Te": {"O": {"mean_number": 3.8, "mean_length_angstrom": 2.11}, "Hf": {"mean_number": 0.2, "mean_length_angstrom": 3.12}}, "formation_energy_in_r2scan_ev": {"mean": 12.14, "standard_deviation": 0.44, "sites": 6}}], "film": {"cells": 6, "atoms_in_a_cell": {"Hf": 36, "O": 72}, "atoms_of_all_its_cells_by_number_of_bonds_in_r2scan": {"Hf": {"5": 4, "6": 77, "7": 113, "8": 20, "9": 2}, "O": {"2": 9, "3": 265, "4": 152, "5": 6}}, "density_in_r2scan_rvv10_g_per_cm3": 9.64, "static_dielectric_constant_in_r2scan": 19.14, "electronic_dielectric_constant_in_r2scan": 4.52, "gap_in_hse06_ev": 5.62, "gap_in_r2scan_ev": 4.49, "cells_found_to_trap_one_hole_stably_with_nothing_added_in_hse06": "6 of 6", "level_of_that_hole_above_valence_edge_in_hse06_ev": {"mean": 1.0, "standard_deviation": 0.14, "sites": 6}, "cells_found_to_trap_one_electron_stably_with_nothing_added_in_hse06": "5 of 5", "level_of_that_electron_above_valence_edge_in_hse06_ev": {"mean": 5.04, "standard_deviation": 0.13, "sites": 5}}, "run_times": ["a batch of r²SCAN relaxations in our DFT code, 103 runs (108 atoms): 15 to 4,176 s each on 16 vCPUs (AMD EPYC).", "a batch of HSE06 relaxations in our DFT code, 37 runs (108 atoms): 56 to 605 s each on 16 vCPUs (AMD EPYC).", "a batch of HSE06 single points in our DFT code, 6 runs (108 atoms): 311 to 580 s each on 16 vCPUs (AMD EPYC)."]}